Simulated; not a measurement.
{"material": "P4₂/mnm TaO₂(110) on Pnma ZrGe(001)", "family": "joints between two conductors", "design": {"substrate": "ZrGe", "film": "TaO2", "fit": 1}, "method": "One abrupt interface between two stoichiometric slabs in vacuum, at 0 K, with the film strained to the substrate. Indices are on the axes of each space group's standard setting. Each crystal was relaxed beforehand in r²SCAN+rVV10 in VASP. The learned potential PET-MAD ranked its faces and endings, and with D3 chose the arrangement, and but for magnetic metals and some other magnets set the film's thinning and inner displacements and each slab's far face, which DFT holds as they are. r²SCAN+rVV10 in our DFT code (PAW, 480 eV, dipole correction) relaxed up to 6 Å on each side of the interface, and the same atoms of each slab alone, for up to three pairs of endings. The values are those of the pair with the highest work of separation less the cost of its two cuts, which is the potential's less what the bare slabs gain in DFT.", "check_against_measurements": {"summary": "The works were compared with published values for 30 pairs. The 6 pairs of solid elements, whose values rest on estimated surface energies, were 0.27 J/m² off (root mean square), but the 24 of a metal on a carbide, nitride or boride, mostly measured as liquid drops and then raised by 28% (the median by which the solid metals' calculated surface energies exceed their liquids' measured surface tensions), were 1.3 J/m² too high on average, and their differences hardly beat predicting none (1.15 against 1.26 J/m²). The work functions of 41 faces, nearly all of elements, were 0.31 eV off, and 0.11 eV too low on average. Works between other compounds, and the distance, are unchecked. About a fifth of the library was added after this comparison: most of its magnets, ordered alloys and semimetals, every crystal of over 24 atoms, and those with Pr, Nd or a noble gas.", "properties": {"work of separation": {"bar": "missed, with an error in a change of 1.18 J/m², against a bar of 0.45 and 1.44 for predicting no change", "least_change_taken_as_resolved": "1.45 J/m²"}, "contact potential": {"bar": "missed, with an error in a change of 0.41 eV, against a bar of 0.30 and 0.82 for predicting no change", "least_change_taken_as_resolved": "0.45 eV"}}}, "warnings": ["Nothing tests how far the two crystals would react in time, or whether this interface could be grown. Other faces, endings or oxygen contents can give very different values."], "substrate": {"formula": "ZrGe", "space_group": "Pnma", "lattice_lengths_A": [7.081, 3.903, 5.399], "face": "(001)", "cells_in_the_ending": 1, "outer_planes_before_relaxing": "ZrGe, ZrGe at 1.2 Å, ZrGe at 2.8 Å", "on_the_relaxed_bare_face": "each element's outermost atom lies at a depth of 0.0 Å for Ge and 0.1 Å for Zr", "bare_work_function_eV": 3.87}, "film": {"formula": "TaO2", "space_group": "P4_2/mnm", "lattice_lengths_A": [4.948, 4.948, 2.853], "face": "(110)", "cells_in_the_ending": 1, "outer_planes_before_relaxing": "O, Ta₂O₂ at 1.5 Å", "on_the_relaxed_bare_face": "each element's outermost atom lies at a depth of 0.0 Å for O and 1.2 Å for Ta", "note": "The lattice lengths are the unstrained crystal's, and the bare levels the strained film's.", "bare_work_function_eV": 3.35}, "fit": "4 cells of TaO₂(110) on 3 of ZrGe(001), with [1-10] along [100], in 82.9 Å² and 156 atoms; the film is strained by +2.6% and +1.2% in the plane and −1.1% along its normal", "values": {"work_of_separation_J_per_m2": 1.97, "shortest_distance_across_A": 2.21, "contact_potential_eV": -0.52}, "standard_errors": {}, "definitions": {"work_of_separation_J_per_m2": "The energy to part the interface into two relaxed slabs, with the film still strained.", "shortest_distance_across_A": "The shortest distance between an atom of the substrate and one of the film.", "contact_potential_eV": "The film's work function less the substrate's, on the bare faces that join."}, "search": ["the learned potential PET-MAD, with D3's dispersion, relaxed 32 placings, and has a work of separation of 1.92 J/m² for this one", "ZrGe ends, before relaxing and in one cell of its face, in ZrGe, ZrGe at 1.2 Å, ZrGe at 2.8 Å", "TaO₂ ends, before relaxing and in one cell of its face, in O, Ta₂O₂ at 1.5 Å"], "other_endings": [], "bonding": "shortest distance across 2.21 Å (O–Zr, the film's atom first); contacts within 1.17 times their covalent radii and 0.7 Å of both atoms' shortest: O–Zr 8.4 per nm² at 2.21–2.48 Å, Ta–Ge 4.8 per nm² at 2.58–2.70 Å", "structure": {"cell_A": [[0.0, 7.081, 0.0], [-11.708, 0.0, 0.0], [0.0, 0.0, 40.32]], "symbols": "Zr Ge Ge Zr Zr Ge Ge Zr Zr Ge Ge Zr Zr Ge Ge Zr Zr Ge Ge Zr Zr Ge Ge Zr Zr Ge Ge Zr Zr Ge Ge Zr Zr Ge Ge Zr Zr Ge Ge Zr Zr Ge Ge Zr Zr Ge Ge Zr Zr Ge Ge Zr Zr Ge Ge Zr Zr Ge Ge Zr O Ta Ta O O O O Ta Ta O O O O Ta Ta O O O O Ta Ta O O O O Ta Ta O O O O Ta Ta O O O O Ta Ta O O O O Ta Ta O O O O Ta Ta O O O O Ta Ta O O O O Ta Ta O O O O Ta Ta O O O O Ta Ta O O O O Ta Ta O O O O Ta Ta O O O O Ta Ta O O O", "substrate_atoms": 60, "positions_from_the_learned_potential_A": [[-6.83, 2.12, 7.14], [-4.87, 0.28, 7.06], [-4.87, 3.96, 7.66], [-6.83, 5.83, 8.24], [-4.88, 1.3, 9.68], [-6.83, 3.26, 9.72], [-6.83, 6.76, 10.83], [-4.88, 4.81, 10.93], [-6.83, 2.29, 12.34], [-4.88, 0.34, 12.46], [-4.88, 3.88, 13.51], [-6.83, 5.83, 13.63], [-4.88, 1.27, 15.04], [-6.83, 3.23, 15.14], [-6.83, 6.77, 16.21], [-4.88, 4.82, 16.36], [-6.84, 2.28, 17.65], [-4.82, 0.38, 17.86], [-4.97, 3.78, 18.91], [-6.81, 5.97, 19.28], [-2.92, 2.12, 7.14], [-0.97, 0.28, 7.06], [-0.97, 3.96, 7.66], [-2.92, 5.83, 8.24], [-0.97, 1.3, 9.68], [-2.93, 3.26, 9.72], [-2.92, 6.76, 10.83], [-0.97, 4.81, 10.93], [-2.93, 2.29, 12.34], [-0.98, 0.34, 12.46], [-0.98, 3.88, 13.51], [-2.93, 5.83, 13.63], [-0.98, 1.28, 15.04], [-2.93, 3.22, 15.17], [-2.92, 6.75, 16.2], [-0.98, 4.77, 16.45], [-2.87, 2.32, 17.74], [-0.99, 0.32, 17.8], [-0.99, 3.82, 19.17], [-2.97, 5.74, 19.08], [-10.73, 2.12, 7.14], [-8.78, 0.28, 7.06], [-8.78, 3.96, 7.66], [-10.73, 5.83, 8.24], [-8.78, 1.3, 9.68], [-10.73, 3.26, 9.72], [-10.73, 6.76, 10.83], [-8.78, 4.81, 10.93], [-10.73, 2.29, 12.34], [-8.78, 0.34, 12.46], [-8.78, 3.88, 13.51], [-10.73, 5.83, 13.63], [-8.78, 1.27, 15.04], [-10.74, 3.21, 15.18], [-10.74, 6.76, 16.2], [-8.79, 4.83, 16.32], [-10.8, 2.34, 17.76], [-8.84, 0.38, 17.86], [-8.69, 3.82, 18.84], [-10.7, 5.77, 19.05], [-2.39, 3.98, 33.26], [-2.39, 0.44, 31.74], [-3.86, 3.97, 32.04], [-3.86, 6.09, 32.14], [-3.86, 1.85, 32.15], [-2.4, 3.97, 30.57], [-2.4, 0.44, 29.89], [-2.4, 3.98, 28.47], [-3.86, 0.44, 28.39], [-3.86, 2.46, 28.5], [-3.87, 5.49, 28.5], [-2.4, 0.44, 26.98], [-2.4, 3.98, 26.44], [-2.28, 0.43, 24.97], [-3.89, 3.99, 25.02], [-3.86, 6.04, 25.09], [-3.87, 1.91, 25.04], [-2.44, 3.98, 23.71], [-2.65, 0.38, 23.04], [-2.24, 3.92, 21.54], [-3.87, 0.57, 21.45], [-3.83, 2.53, 21.55], [-3.77, 5.39, 21.33], [-2.26, 0.27, 20.47], [-5.32, 3.98, 33.26], [-5.31, 0.44, 31.74], [-6.78, 3.97, 32.04], [-6.78, 6.09, 32.14], [-6.78, 1.85, 32.15], [-5.32, 3.97, 30.57], [-5.33, 0.44, 29.89], [-5.33, 3.98, 28.47], [-6.79, 0.44, 28.39], [-6.79, 2.46, 28.5], [-6.79, 5.49, 28.5], [-5.33, 0.44, 26.98], [-5.33, 3.98, 26.44], [-5.45, 0.45, 24.98], [-6.97, 3.99, 24.93], [-6.76, 5.95, 25.09], [-6.76, 2.04, 25.05], [-5.29, 4.03, 23.64], [-5.07, 0.36, 23.04], [-5.43, 4.01, 21.44], [-6.79, 0.54, 22.09], [-6.76, 2.46, 21.82], [-6.79, 5.56, 21.66], [-5.51, 0.35, 20.52], [-8.25, 3.98, 33.26], [-8.24, 0.44, 31.74], [-9.71, 3.97, 32.04], [-9.71, 6.09, 32.14], [-9.71, 1.85, 32.15], [-8.25, 3.97, 30.57], [-8.26, 0.44, 29.89], [-8.25, 3.98, 28.47], [-9.72, 0.44, 28.39], [-9.72, 2.46, 28.5], [-9.72, 5.49, 28.5], [-8.25, 0.44, 26.98], [-8.25, 3.98, 26.44], [-8.14, 0.44, 24.97], [-9.69, 3.98, 24.95], [-9.71, 6.05, 25.05], [-9.71, 1.91, 25.01], [-8.3, 4.03, 23.44], [-8.51, 0.36, 23.02], [-8.16, 3.98, 21.36], [-9.71, 0.5, 21.39], [-9.77, 2.48, 21.45], [-9.83, 5.41, 21.28], [-8.02, 0.38, 20.5], [-11.17, 3.98, 33.26], [-11.17, 0.44, 31.74], [-0.93, 3.97, 32.04], [-0.93, 6.09, 32.14], [-0.93, 1.85, 32.15], [-11.18, 3.97, 30.57], [-11.18, 0.44, 29.89], [-11.18, 3.98, 28.47], [-0.93, 0.44, 28.39], [-0.94, 2.46, 28.5], [-0.94, 5.49, 28.5], [-11.18, 0.44, 26.98], [-11.18, 3.98, 26.44], [-11.29, 0.43, 24.95], [-0.79, 3.97, 24.97], [-0.95, 5.94, 25.11], [-0.96, 2.0, 25.08], [-11.15, 3.98, 23.51], [-10.92, 0.39, 23.02], [-11.31, 3.9, 21.46], [-0.93, 0.36, 22.04], [-0.96, 2.34, 21.95], [-0.96, 5.44, 21.98], [-11.38, 0.29, 20.46]], "relaxed_positions_A": [[-6.83, 2.12, 7.14], [-4.87, 0.28, 7.06], [-4.87, 3.96, 7.66], [-6.83, 5.83, 8.24], [-4.88, 1.3, 9.68], [-6.83, 3.26, 9.72], [-6.83, 6.76, 10.83], [-4.88, 4.81, 10.93], [-6.83, 2.29, 12.34], [-4.88, 0.34, 12.46], [-4.88, 3.88, 13.51], [-6.83, 5.83, 13.63], [-4.86, 1.24, 15.05], [-6.83, 3.22, 15.15], [-6.83, 6.78, 16.23], [-4.88, 4.82, 16.36], [-6.83, 2.34, 17.69], [-4.85, 0.39, 17.9], [-4.94, 3.84, 18.91], [-6.81, 6.04, 19.32], [-2.92, 2.12, 7.14], [-0.97, 0.28, 7.06], [-0.97, 3.96, 7.66], [-2.92, 5.83, 8.24], [-0.97, 1.3, 9.68], [-2.93, 3.26, 9.72], [-2.92, 6.76, 10.83], [-0.97, 4.81, 10.93], [-2.93, 2.29, 12.34], [-0.98, 0.34, 12.46], [-0.98, 3.88, 13.51], [-2.93, 5.83, 13.63], [-0.98, 1.25, 15.04], [-2.93, 3.22, 15.18], [-2.92, 6.74, 16.23], [-0.98, 4.77, 16.43], [-2.88, 2.33, 17.75], [-0.98, 0.32, 17.83], [-0.97, 3.83, 19.19], [-2.96, 5.75, 19.08], [-10.73, 2.12, 7.14], [-8.78, 0.28, 7.06], [-8.78, 3.96, 7.66], [-10.73, 5.83, 8.24], [-8.78, 1.3, 9.68], [-10.73, 3.26, 9.72], [-10.73, 6.76, 10.83], [-8.78, 4.81, 10.93], [-10.73, 2.29, 12.34], [-8.78, 0.34, 12.46], [-8.78, 3.88, 13.51], [-10.73, 5.83, 13.63], [-8.79, 1.24, 15.05], [-10.73, 3.22, 15.18], [-10.74, 6.74, 16.22], [-8.78, 4.83, 16.33], [-10.78, 2.33, 17.75], [-8.8, 0.4, 17.91], [-8.72, 3.86, 18.86], [-10.69, 5.77, 19.06], [-2.4, 3.96, 33.28], [-2.39, 0.41, 31.77], [-3.86, 3.95, 32.06], [-3.86, 6.07, 32.16], [-3.86, 1.83, 32.18], [-2.4, 3.95, 30.6], [-2.41, 0.42, 29.91], [-2.4, 3.95, 28.5], [-3.87, 0.41, 28.42], [-3.87, 2.44, 28.52], [-3.87, 5.47, 28.53], [-2.4, 0.42, 27.01], [-2.4, 3.95, 26.47], [-2.28, 0.42, 24.97], [-3.94, 3.99, 25.02], [-3.85, 5.98, 25.12], [-3.87, 1.91, 25.06], [-2.42, 3.94, 23.74], [-2.66, 0.32, 23.03], [-2.3, 3.88, 21.54], [-3.89, 0.43, 21.41], [-3.82, 2.43, 21.6], [-3.77, 5.38, 21.4], [-2.22, 0.23, 20.48], [-5.32, 3.96, 33.28], [-5.32, 0.41, 31.77], [-6.79, 3.95, 32.06], [-6.79, 6.07, 32.16], [-6.79, 1.83, 32.18], [-5.33, 3.95, 30.6], [-5.33, 0.42, 29.91], [-5.33, 3.95, 28.5], [-6.79, 0.41, 28.42], [-6.8, 2.44, 28.52], [-6.8, 5.47, 28.53], [-5.33, 0.42, 27.01], [-5.33, 3.95, 26.47], [-5.46, 0.43, 24.98], [-6.95, 3.97, 24.96], [-6.74, 5.92, 25.13], [-6.73, 2.05, 25.11], [-5.28, 4.01, 23.6], [-5.07, 0.25, 23.05], [-5.42, 3.92, 21.44], [-6.8, 0.47, 22.19], [-6.78, 2.41, 21.88], [-6.79, 5.5, 21.63], [-5.58, 0.38, 20.56], [-8.25, 3.96, 33.28], [-8.24, 0.41, 31.77], [-9.71, 3.95, 32.06], [-9.71, 6.07, 32.16], [-9.72, 1.83, 32.18], [-8.25, 3.95, 30.6], [-8.26, 0.42, 29.91], [-8.26, 3.95, 28.5], [-9.72, 0.41, 28.42], [-9.72, 2.44, 28.52], [-9.73, 5.47, 28.53], [-8.26, 0.42, 27.01], [-8.26, 3.95, 26.47], [-8.15, 0.43, 24.97], [-9.65, 3.98, 24.98], [-9.75, 5.99, 25.1], [-9.73, 1.9, 25.03], [-8.3, 4.03, 23.44], [-8.53, 0.22, 23.03], [-8.16, 3.9, 21.39], [-9.7, 0.4, 21.38], [-9.78, 2.4, 21.54], [-9.84, 5.38, 21.36], [-7.99, 0.4, 20.55], [-11.18, 3.96, 33.28], [-11.17, 0.41, 31.77], [-0.93, 3.95, 32.06], [-0.93, 6.07, 32.16], [-0.93, 1.83, 32.18], [-11.18, 3.95, 30.6], [-11.19, 0.42, 29.91], [-11.18, 3.95, 28.5], [-0.94, 0.41, 28.42], [-0.94, 2.44, 28.52], [-0.94, 5.47, 28.53], [-11.19, 0.42, 27.01], [-11.19, 3.95, 26.47], [-11.29, 0.42, 24.96], [-0.83, 3.96, 25.02], [-0.98, 5.91, 25.15], [-0.98, 2.0, 25.15], [-11.18, 3.94, 23.59], [-10.93, 0.31, 23.02], [-11.27, 3.86, 21.48], [-0.94, 0.34, 22.09], [-0.96, 2.29, 21.99], [-0.96, 5.35, 22.02], [-11.4, 0.23, 20.48]], "largest_force_eV_per_A": 0.071}, "run_times": ["structure search with the learned potential PET-MAD and D3 (156 atoms): 310 s on 16 vCPUs (AMD EPYC).", "r²SCAN+rVV10 relaxation of a slab in our DFT code, 3 runs (60 to 156 atoms): 64 to 368 s each on 16 vCPUs (AMD EPYC).", "r²SCAN+rVV10 single point of a slab in our DFT code (156 atoms): 274 s on 60 vCPUs (Intel Xeon).", "r²SCAN+rVV10 single point of a slab in our DFT code, 2 runs (60 to 96 atoms): 76 to 147 s each on 16 vCPUs (AMD EPYC)."]}